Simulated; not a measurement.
{"molecule": "ZrCl3(acac)", "what": "How (acetylacetonato)trichlorozirconium ionises, takes up an electron and breaks into ions, in the gas", "formula": "C5H7Cl3O2Zr", "ligands": {"acac": "acetylacetonato"}, "about": "Each species is calculated as one molecule in vacuum, in its lowest form found. Molecules are chosen to fill series, and some have never been made.", "series": ["The ions of MCl3(acac), in the gas", "The ions of ZrCl3X, in the gas", "Ions by the loss of Cl from MCl3(acac), in the gas", "Ions by the loss of Cl from ZrCl3X, in the gas", "Ions by the loss of acac from MCl3(acac), in the gas", "Ions by the loss of X from ZrCl3X, in the gas"], "method": {"program": "PySCF 2.15.1, with density fitting. Our own code converges most of its orbitals, by direct minimisation, moves the atoms, and does some of its sums in a faster order.", "structures": "Relaxed in ωB97X-D3(BJ) and def2-TZVP (def2-SVP on C and H past 12 atoms), with core potentials beyond Kr, and with diffuse s and p functions for an anion. Differences of its forces gave the harmonic vibrations. Hirshfeld's charges and spins rest on spherical, spin-restricted Hartree–Fock atoms in their ground configurations, with fractional fillings.", "search": "A neutral's shapes, conformers and spins were searched with the learned potential OrbMol-v2, and then with DFT. Each ion was relaxed in its likely spins, first in def2-SVP, from the neutral's structure, from forms that the potential proposed and, with up to 8 atoms, from stretched and bent ones. It's the lowest form that any start reached, even if its bonds changed. Other isomers weren't searched for, and may lie lower.", "energies": "Differences of single points on those structures, with all electrons and scalar relativity (X2C), in x2c-TZVPPall with diffuse s, p and d functions (on H, x2c-TZVPall with a diffuse s). Each electronic state is the lowest found in ωB97X-D3(BJ), and the other methods start from it. Open shells are unrestricted, and so is a singlet where that was found to lower it. The main method is ωB97M-V, whose VV10 term is added after convergence, and B2GP-PLYP is a double hybrid. Each species has the spin that is lowest in ωB97M-V, unless all three other functionals put another lower. PBE0, and r²SCAN more so, tend to spread a hole or an extra electron too widely, which makes such ions too stable. An anion counts only if it holds its electron, in ωB97M-V and at its own structure, since the energy of one that doesn't depends on the basis.", "shared_terms": "Every method's value includes the same spin–orbit shift, from two-component X2C with Boettger's screening, in a split-valence basis, with 30% exact and 70% non-collinear Slater exchange, whose spin part is scaled where a transition metal's spin would otherwise change. In tests that scaling itself lowered a state by up to 0.14 eV (2% of an ionisation energy), and which states had it isn't recorded. The shift can also miss much of a degenerate level's lowering, which matters most in small radicals of heavy metals. Adiabatic values and thresholds are for 0 K, with the same unscaled zero-point energies. Vertical ones have none. An affinity is positive where the anion lies below the neutral.", "neutrals_whose_search_was_refined_in_PBE0-D3(BJ)_in_dft": ["ZrCl3(acac)", "ZrCl2(acac)", "ZrCl3", "acac"]}, "checks_against_measurements": ["On 24 measured vertical ionisation energies of transition metals' compounds (d⁰ and d¹⁰ halides and oxides, metallocenes and two carbonyls), ωB97M-V is off by a mean of 0.22 eV (2.3%), which passes the limit of 5% that was set beforehand, as do its trends. It had no case like this one, so this counts as unchecked.", "On 23 measured adiabatic ionisation energies of transition metals' compounds (small oxides, carbonyls, Cp compounds and three monofluorides), ωB97M-V is off by a mean of 0.22 eV (2.9%), which passes the limit of 5% that was set beforehand, as do its trends. It had no case like this one, so this counts as unchecked.", "On 36 measured adiabatic electron affinities of transition metals' compounds (mostly oxides and carbonyls, with only two halides), ωB97M-V is off by a mean of 0.20 eV (9.8%), which passes the limit of 12% that was set beforehand, as do its trends. It had no case like this one, so this counts as unchecked.", "On 14 measured vertical detachment energies (two thirds of them of metal halides' closed-shell anions), ωB97M-V is off by a mean of 0.13 eV (2.7%), but that is too few to judge. It gave no value for 1 more. Its mean signed error is -2.0%, and its largest is 0.22 eV. Its differences between related molecules are 17% off, and 5 of the 5 that are clearly not zero have the right sign. The other methods' mean errors are PBE0-D3(BJ) 11.1% on 14, r²SCAN-D4 15.0% on 14, B2GP-PLYP-D3(BJ) 5.4% on 14, CCSD(T) 1.2% on 14.", "On 16 measured thresholds of dissociative ionisation (of halomethanes, three hydrides and three carbonyls), ωB97M-V is off by a mean of 0.25 eV (2.1%), which passes the limit of 3% that was set beforehand, as do its trends. It had no case like this one, so this counts as unchecked.", "Vertical affinities and the other thresholds have no check of their own."], "check_of_the_search": "120 of these molecules, of up to 25 atoms, were drawn at random and calculated again from other starts, with twice the search. Of 63 main-group ones, 59 kept their ionisation energies and adiabatic affinity within 0.05 eV (about 0.5% of an ionisation energy), and in 1 a value changed by over 0.2 eV or only one search found the ion. Of 57 with a transition metal, 54 kept their ionisation energies and adiabatic affinity within 0.05 eV (about 0.5% of an ionisation energy), and in none a value changed by over 0.2 eV or only one search found the ion.", "check_in_a_second_code": "Psi4 1.11 repeated ωB97M-V's single points for 56 small molecules drawn at random, from its own first guess and with no search for the electronic state. Of 99 adiabatic ionisation energies and affinities, 88 agree within 0.02 eV (about 0.2% of an ionisation energy, or 1% of an affinity), and 9 differ by over 0.1 eV. In 8 of those Psi4's total energies are the higher, as they would be if it stopped in a higher state. The median difference is 0.3 meV. ", "doubts": ["Some of these results are doubtful; see the notes after them."], "ionisation": {"vertical_ionisation_energy": {"eV": {"ωB97M-V": 9.72, "PBE0-D3(BJ)": 9.51, "r²SCAN-D4": 9.26, "B2GP-PLYP-D3(BJ)": 9.74}, "agreement": "They agree on its sign, and span 0.48 eV (5% of ωB97M-V's).", "of_which_eV": {"spin–orbit": 0.0}}, "adiabatic_ionisation_energy": {"eV": {"ωB97M-V": 9.1, "PBE0-D3(BJ)": 9.03, "r²SCAN-D4": 8.98, "B2GP-PLYP-D3(BJ)": 9.15}, "agreement": "They agree on its sign, and span 0.17 eV (2% of ωB97M-V's).", "of_which_eV": {"zero-point": -0.06, "spin–orbit": 0.0}}, "the_ion's_relaxation_from_the_neutral's_structure_in_ωB97M-V_eV": -0.56, "the_orbital_that_is_emptied_in_ωB97M-V": {"percent_on": {"C 2p": 61, "O 2p": 29, "Cl 3p": 4}, "rms_radius_Å": 1.9, "without_that_electron_it_is_a": "doublet"}}, "attachment": {"vertical_electron_affinity": {"eV": {"ωB97M-V": 1.12, "PBE0-D3(BJ)": 1.31, "r²SCAN-D4": 1.36, "B2GP-PLYP-D3(BJ)": 1.12}, "agreement": "They agree on its sign, and span 0.24 eV (21% of ωB97M-V's).", "of_which_eV": {"spin–orbit": 0.0}}, "adiabatic_electron_affinity": {"eV": {"ωB97M-V": 1.69, "PBE0-D3(BJ)": 1.78, "r²SCAN-D4": 1.84, "B2GP-PLYP-D3(BJ)": 1.66}, "agreement": "They agree on its sign, and span 0.18 eV (11% of ωB97M-V's).", "of_which_eV": {"zero-point": 0.08, "spin–orbit": 0.0}}, "anion's_vertical_detachment_energy": {"eV": {"ωB97M-V": 2.18, "PBE0-D3(BJ)": 2.28, "r²SCAN-D4": 2.28, "B2GP-PLYP-D3(BJ)": 2.14}, "agreement": "They agree on its sign, and span 0.14 eV (6% of ωB97M-V's).", "of_which_eV": {"spin–orbit": 0.0}}, "the_ion's_relaxation_from_the_neutral's_structure_in_ωB97M-V_eV": -0.49, "the_extra_electron's_orbital_in_the_relaxed_anion_in_ωB97M-V": {"percent_on": {"C 2p": 64, "O 2p": 14, "Zr 4d": 8, "H 1s": 8}, "rms_radius_Å": 2.2, "without_that_electron_it_is_a": "singlet"}}, "breaking": {"a_threshold_is": "The least energy that an electron has to bring, for two parts at rest in their lowest forms. An ion can appear later than that, since no barrier or rate of breaking is calculated, and attachment happens only at the molecule's resonances, which aren't calculated either. A negative threshold means that the step gives out energy. To break a bond into neutrals or an ion pair, an electron usually has to excite the molecule first, which can take several eV more than the energy given. Only the breaks that are listed were calculated, and another, such as one within a ligand or the loss of H2 or HX, may need less.", "breaks": [{"parts": [{"species": "ZrCl2(acac)", "name": "(acetylacetonato)dichlorozirconium", "spins": {"ZrCl2(acac)": "doublet"}, "notes": ["Its ions weren't calculated here."]}, {"species": "Cl", "name": "chlorine atom", "spins": {"Cl": "doublet", "Cl⁺": "triplet", "Cl⁻": "singlet"}, "in_ωB97M-V_eV": {"adiabatic ionisation energy": 12.99, "adiabatic electron affinity": 3.59}}], "thresholds": [{"bond dissociation energy at 0 K": "ZrCl3(acac) → ZrCl2(acac) + Cl", "eV": {"ωB97M-V": 4.32, "PBE0-D3(BJ)": 4.1, "r²SCAN-D4": 4.11, "B2GP-PLYP-D3(BJ)": 4.3}, "agreement": "They agree on its sign, and span 0.22 eV (5% of ωB97M-V's).", "of_which_eV": {"zero-point": -0.08, "spin–orbit": -0.04}}, {"dissociative ionisation": "e⁻ + ZrCl3(acac) → ZrCl2(acac) + Cl⁺ + 2 e⁻", "eV": {"ωB97M-V": 17.3, "PBE0-D3(BJ)": 17.07, "r²SCAN-D4": 17.14, "B2GP-PLYP-D3(BJ)": 17.18}, "agreement": "They agree on its sign, and span 0.23 eV (1% of ωB97M-V's).", "of_which_eV": {"zero-point": -0.08, "spin–orbit": -0.01}, "dissociation_energy_of_ZrCl3(acac)⁺_into_these_in_ωB97M-V_eV": 8.2}, {"dissociative attachment": "e⁻ + ZrCl3(acac) → ZrCl2(acac) + Cl⁻", "eV": {"ωB97M-V": 0.73, "PBE0-D3(BJ)": 0.58, "r²SCAN-D4": 0.54, "B2GP-PLYP-D3(BJ)": 0.79}, "agreement": "They agree on its sign, and span 0.25 eV (34% of ωB97M-V's).", "of_which_eV": {"zero-point": -0.08, "spin–orbit": 0.0}, "dissociation_energy_of_ZrCl3(acac)⁻_into_these_in_ωB97M-V_eV": 2.42}]}, {"parts": [{"species": "ZrCl3", "name": "zirconium trichloride", "spins": {"ZrCl3": "doublet", "ZrCl3⁺": "singlet", "ZrCl3⁻": "singlet"}, "in_ωB97M-V_eV": {"adiabatic ionisation energy": 7.89, "adiabatic electron affinity": 1.42}}, {"species": "acac", "name": "the neutral radical of the acetylacetonato ligand", "spins": {"acac": "doublet", "acac⁺": "singlet", "acac⁻": "singlet"}, "in_ωB97M-V_eV": {"adiabatic ionisation energy, to acac⁺ (rearranged)": 8.28, "adiabatic electron affinity": 2.71}, "notes": ["acac⁺ has 1 new O–C contact at a bonding distance (1.54 Å).", "In the search's def2-SVP, the lowest form with the neutral's bonds is a triplet 1.3 eV higher, which may not be a minimum."]}], "thresholds": [{"bond dissociation energy at 0 K": "ZrCl3(acac) → ZrCl3 + acac", "eV": {"ωB97M-V": 5.14, "PBE0-D3(BJ)": 5.07, "r²SCAN-D4": 5.1, "B2GP-PLYP-D3(BJ)": 5.38}, "agreement": "They agree on its sign, and span 0.31 eV (6% of ωB97M-V's).", "of_which_eV": {"zero-point": -0.12, "spin–orbit": 0.0}}, {"dissociative ionisation": "e⁻ + ZrCl3(acac) → ZrCl3⁺ + acac + 2 e⁻", "eV": {"ωB97M-V": 13.03, "PBE0-D3(BJ)": 12.88, "r²SCAN-D4": 12.88, "B2GP-PLYP-D3(BJ)": 13.2}, "agreement": "They agree on its sign, and span 0.32 eV (2% of ωB97M-V's).", "of_which_eV": {"zero-point": -0.1, "spin–orbit": 0.0}, "dissociation_energy_of_ZrCl3(acac)⁺_into_these_in_ωB97M-V_eV": 3.93}, {"dissociative ionisation": "e⁻ + ZrCl3(acac) → ZrCl3 + acac⁺ (rearranged) + 2 e⁻", "eV": {"ωB97M-V": 13.42, "PBE0-D3(BJ)": 13.44, "r²SCAN-D4": 13.53, "B2GP-PLYP-D3(BJ)": 13.69}, "agreement": "They agree on its sign, and span 0.27 eV (2% of ωB97M-V's).", "of_which_eV": {"zero-point": -0.1, "spin–orbit": 0.0}, "dissociation_energy_of_ZrCl3(acac)⁺_into_these_in_ωB97M-V_eV": 4.32}, {"dissociative attachment": "e⁻ + ZrCl3(acac) → ZrCl3⁻ + acac", "eV": {"ωB97M-V": 3.72, "PBE0-D3(BJ)": 3.78, "r²SCAN-D4": 3.82, "B2GP-PLYP-D3(BJ)": 4.08}, "agreement": "They agree on its sign, and span 0.36 eV (10% of ωB97M-V's).", "of_which_eV": {"zero-point": -0.14, "spin–orbit": 0.0}, "dissociation_energy_of_ZrCl3(acac)⁻_into_these_in_ωB97M-V_eV": 5.41}, {"dissociative attachment": "e⁻ + ZrCl3(acac) → ZrCl3 + acac⁻", "eV": {"ωB97M-V": 2.43, "PBE0-D3(BJ)": 2.38, "r²SCAN-D4": 2.4, "B2GP-PLYP-D3(BJ)": 2.57}, "agreement": "They agree on its sign, and span 0.19 eV (8% of ωB97M-V's).", "of_which_eV": {"zero-point": -0.11, "spin–orbit": 0.0}, "dissociation_energy_of_ZrCl3(acac)⁻_into_these_in_ωB97M-V_eV": 4.12}, {"ion pair": "e⁻ + ZrCl3(acac) → ZrCl3⁺ + acac⁻ + e⁻", "eV": {"ωB97M-V": 10.31, "PBE0-D3(BJ)": 10.19, "r²SCAN-D4": 10.17, "B2GP-PLYP-D3(BJ)": 10.39}, "agreement": "They agree on its sign, and span 0.22 eV (2% of ωB97M-V's).", "of_which_eV": {"zero-point": -0.1, "spin–orbit": 0.0}}]}], "notes": ["Some or all of the channels that give an ion of ZrCl2(acac) are missing here, and they may need much less than those given."]}, "structures": [{"species": "ZrCl3(acac)", "spin": "singlet", "in_ωB97X-D3(BJ)": {"parts": [{"part": "Zr", "count": 1, "Hirshfeld_charge_e": 0.64}, {"part": "Cl", "count": 2, "distances_Å": {"Zr–Cl": 2.342}, "Hirshfeld_charge_e": -0.21}, {"part": "Cl", "count": 1, "distances_Å": {"Zr–Cl": 2.363}, "Hirshfeld_charge_e": -0.24}, {"part": "acac", "count": 1, "distances_Å": {"Zr–O": [2.058, 2.137]}, "Hirshfeld_charge_e": 0.01}], "angles_degrees": {"Cl–Zr–Cl": [99, 116], "Cl–Zr–O": [88, 89, 120, 121, 165], "O–Zr–O": [77]}, "zero_point_energy_eV": 3.196, "atoms_Å": "Zr 0.000 0.000 0.000; Cl -1.823 -0.238 -1.452; Cl 1.953 0.906 -0.925; Cl -0.733 1.890 1.215; C 1.400 -4.153 -0.945; C 0.926 -3.047 -0.048; O 0.682 -1.933 -0.607; C 0.766 -3.251 1.340; C 0.329 -2.237 2.186; C 0.157 -2.453 3.660; O 0.042 -1.045 1.772; H 2.320 -3.826 -1.453; H 0.642 -4.324 -1.725; H 1.588 -5.086 -0.398; H 0.990 -4.230 1.761; H 0.790 -1.733 4.201; H -0.888 -2.234 3.931; H 0.413 -3.476 3.964"}}, {"species": "ZrCl3(acac)⁺", "spin": "doublet", "⟨S²⟩_in_ωB97M-V": 0.76, "starts_relaxed": {"by the learned potential": 24, "by DFT": 3}, "in_ωB97X-D3(BJ)": {"parts": [{"part": "Zr", "count": 1, "Hirshfeld_charge_e": 0.68, "Hirshfeld_spin": 0.01}, {"part": "Cl", "count": 3, "distances_Å": {"Zr–Cl": 2.296}, "Hirshfeld_charge_e": -0.12, "Hirshfeld_spin": 0.01}, {"part": "acac", "count": 1, "distances_Å": {"Zr–O": [2.201, 2.275]}, "Hirshfeld_charge_e": 0.7, "Hirshfeld_spin": 0.98}], "angles_degrees": {"Cl–Zr–Cl": [103, 104, 116], "Cl–Zr–O": [86, 87, 119, 160], "O–Zr–O": [73]}, "zero_point_energy_eV": 3.136, "atoms_Å": "Zr 0.000 0.000 0.000; Cl -1.766 -0.319 -1.433; Cl 1.946 0.734 -0.973; Cl -0.673 1.785 1.286; C 1.324 -4.363 -0.911; C 0.903 -3.203 -0.075; O 0.662 -2.099 -0.576; C 0.772 -3.387 1.381; C 0.367 -2.311 2.294; C 0.274 -2.601 3.751; O 0.105 -1.175 1.859; H 2.294 -4.747 -0.554; H 1.396 -4.068 -1.965; H 0.592 -5.181 -0.797; H 0.988 -4.371 1.807; H -0.034 -1.705 4.304; H -0.449 -3.418 3.917; H 1.250 -2.960 4.118"}}, {"species": "ZrCl3(acac)⁻", "spin": "doublet", "⟨S²⟩_in_ωB97M-V": 0.78, "starts_relaxed": {"by the learned potential": 24, "by DFT": 2}, "in_ωB97X-D3(BJ)": {"parts": [{"part": "Zr", "count": 1, "Hirshfeld_charge_e": 0.62, "Hirshfeld_spin": 0.09}, {"part": "Cl", "count": 2, "distances_Å": {"Zr–Cl": 2.418}, "Hirshfeld_charge_e": -0.31, "Hirshfeld_spin": 0.01}, {"part": "Cl", "count": 1, "distances_Å": {"Zr–Cl": 2.473}, "Hirshfeld_charge_e": -0.37, "Hirshfeld_spin": 0.01}, {"part": "acac", "count": 1, "distances_Å": {"Zr–O": [1.98, 2.0]}, "Hirshfeld_charge_e": -0.63, "Hirshfeld_spin": 0.89}], "angles_degrees": {"Cl–Zr–Cl": [92, 119], "Cl–Zr–O": [88, 92, 120, 171], "O–Zr–O": [83]}, "zero_point_energy_eV": 3.12, "atoms_Å": "Zr 0.000 0.000 0.000; Cl -1.548 -1.853 -0.130; Cl -1.441 1.222 1.596; Cl 1.835 -0.100 1.573; C -0.134 3.139 -3.014; C 0.297 1.808 -2.475; O -0.176 1.534 -1.239; C 1.112 0.910 -3.166; C 1.520 -0.334 -2.679; C 2.399 -1.286 -3.435; O 1.131 -0.752 -1.468; H -1.235 3.201 -3.066; H 0.276 3.315 -4.021; H 0.201 3.956 -2.350; H 1.454 1.205 -4.161; H 2.678 -0.881 -4.420; H 1.886 -2.253 -3.585; H 3.323 -1.497 -2.867"}}], "notes_on_the_results": {"doubts": ["The methods disagree on the spin of ZrCl3⁻: the triplet is lower in PBE0-D3(BJ), by up to 0.02 eV. The relaxed ZrCl3⁻ is taken as the singlet in every method.", "In the reference determinant of B2GP-PLYP-D3(BJ), ZrCl3⁻ is a mixture of spins (⟨S²⟩ is 0.62, against 0.00 for a pure singlet), which makes B2GP-PLYP-D3(BJ) less sure."]}, "run_times": ["ωB97X-D3(BJ) relaxations of a neutral species, with its vibrations, and its single points in four functionals and with spin–orbit coupling, and its ions at that structure, its Hartree–Fock orbitals and its dipole in small fields, in PySCF (18 atoms): 1,786 s on 16 vCPUs (AMD EPYC).", "search over the ions' shapes, conformers and spins, with the learned potential OrbMol-v2, 3 runs (4 to 18 atoms): 20 to 151 s each on 4 vCPUs (AMD EPYC).", "ωB97X-D3(BJ) relaxations of a cation, with its vibrations, and its single points in four functionals and with spin–orbit coupling, in PySCF (18 atoms): 1,588 s on 16 vCPUs (AMD EPYC).", "ωB97X-D3(BJ) relaxations of an anion, with its vibrations, and its single points in four functionals and with spin–orbit coupling, in PySCF (18 atoms): 1,473 s on 16 vCPUs (AMD EPYC).", "ωB97X-D3(BJ) relaxations of a neutral species, with its vibrations, and its single points in four functionals and with spin–orbit coupling, in PySCF (17 atoms): 950 s on 16 vCPUs (AMD EPYC).", "ωB97X-D3(BJ) relaxations of a neutral species, with its vibrations, and its single points in four functionals and with spin–orbit coupling, and its ions at that structure, its Hartree–Fock orbitals and its dipole in small fields, in PySCF, 2 runs (1 to 4 atoms): 20 to 479 s each on 4 vCPUs (AMD EPYC).", "ωB97X-D3(BJ) relaxations of a cation, with its vibrations, and its single points in four functionals and with spin–orbit coupling, in PySCF, 2 runs (1 to 4 atoms): 14 to 255 s each on 4 vCPUs (AMD EPYC).", "ωB97X-D3(BJ) relaxations of an anion, with its vibrations, and its single points in four functionals and with spin–orbit coupling, in PySCF, 2 runs (1 to 4 atoms): 13 to 1,141 s each on 4 vCPUs (AMD EPYC).", "ωB97X-D3(BJ) relaxations of a neutral species, with its vibrations, and its single points in four functionals and with spin–orbit coupling, and its ions at that structure, its Hartree–Fock orbitals and its dipole in small fields, in PySCF (14 atoms): 653 s on 8 vCPUs (AMD EPYC).", "ωB97X-D3(BJ) relaxations of a cation, with its vibrations, and its single points in four functionals and with spin–orbit coupling, in PySCF (14 atoms): 431 s on 8 vCPUs (AMD EPYC).", "ωB97X-D3(BJ) relaxations of an anion, with its vibrations, and its single points in four functionals and with spin–orbit coupling, in PySCF (14 atoms): 517 s on 8 vCPUs (Intel Xeon)."]}